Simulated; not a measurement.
{"molecule": "RuOI", "what": "How iodooxoruthenium ionises, takes up an electron and breaks into ions, in the gas", "formula": "IORu", "about": "Each species is calculated as one molecule in vacuum, in its lowest form found. Molecules are chosen to fill series, and some have never been made.", "series": ["The ions of MOI, in the gas", "The ions of Ru(O)X, in the gas", "The ions of RuOₙI, in the gas", "The ions of RuOIₙ, in the gas", "Ions by the loss of O from MOI, in the gas", "Ions by the loss of O from Ru(O)X, in the gas", "Ions by the loss of O from RuOIₙ, in the gas", "Ions by the loss of I from MOI, in the gas", "Ions by the loss of X from Ru(O)X, in the gas", "Ions by the loss of I from RuOₙI, in the gas"], "method": {"program": "PySCF 2.15.1, with density fitting. Our own code converges most of its orbitals, by direct minimisation, moves the atoms, and does some of its sums in a faster order.", "structures": "Relaxed in ωB97X-D3(BJ) and def2-TZVP (def2-SVP on C and H past 12 atoms), with core potentials beyond Kr, and with diffuse s and p functions for an anion. Differences of its forces gave the harmonic vibrations. Hirshfeld's charges and spins rest on spherical, spin-restricted Hartree–Fock atoms in their ground configurations, with fractional fillings.", "search": "A neutral's shapes, conformers and spins were searched with the learned potential OrbMol-v2, and then with DFT. Each ion was relaxed in its likely spins, first in def2-SVP, from the neutral's structure, from forms that the potential proposed and, with up to 8 atoms, from stretched and bent ones. It's the lowest form that any start reached, even if its bonds changed. Other isomers weren't searched for, and may lie lower.", "energies": "Differences of single points on those structures, with all electrons and scalar relativity (X2C), in x2c-TZVPPall with diffuse s, p and d functions (on H, x2c-TZVPall with a diffuse s). Each electronic state is the lowest found in ωB97X-D3(BJ), and the other methods start from it. Open shells are unrestricted, and so is a singlet where that was found to lower it. The main method is ωB97M-V, whose VV10 term is added after convergence, and B2GP-PLYP is a double hybrid. Each species has the spin that is lowest in ωB97M-V, unless all three other functionals put another lower. PBE0, and r²SCAN more so, tend to spread a hole or an extra electron too widely, which makes such ions too stable. An anion counts only if it holds its electron, in ωB97M-V and at its own structure, since the energy of one that doesn't depends on the basis.", "CCSD(T)": "On BHandHLYP's determinant of the same state, in x2c-QZVPPall with diffuse s to f functions (on H, x2c-TZVPPall with diffuse s and p). The empty orbitals are cut to the natural ones with fillings over about 10⁻⁴, and MP2 adds the rest. The valence is correlated, with the outer core of groups 1 to 12 and the filled d shell of groups 13 and 14. It isn't extrapolated to a complete basis.", "shared_terms": "Every method's value includes the same spin–orbit shift, from two-component X2C with Boettger's screening, in a split-valence basis, with 30% exact and 70% non-collinear Slater exchange, whose spin part is scaled where a transition metal's spin would otherwise change. In tests that scaling itself lowered a state by up to 0.14 eV (2% of an ionisation energy), and which states had it isn't recorded. The shift can also miss much of a degenerate level's lowering, which matters most in small radicals of heavy metals. Adiabatic values and thresholds are for 0 K, with the same unscaled zero-point energies. Vertical ones have none. An affinity is positive where the anion lies below the neutral.", "neutrals_whose_search_was_refined_in_PBE0-D3(BJ)_in_dft": ["RuI", "RuO"]}, "checks_against_measurements": ["On 24 measured vertical ionisation energies of transition metals' compounds (d⁰ and d¹⁰ halides and oxides, metallocenes and two carbonyls), ωB97M-V is off by a mean of 0.22 eV (2.3%), which passes the limit of 5% that was set beforehand, as do its trends. It had no case like this one, so this counts as unchecked.", "On 23 measured adiabatic ionisation energies of transition metals' compounds (small oxides, carbonyls, Cp compounds and three monofluorides), ωB97M-V is off by a mean of 0.22 eV (2.9%), which passes the limit of 5% that was set beforehand, as do its trends. It had no case like this one, so this counts as unchecked.", "On 36 measured adiabatic electron affinities of transition metals' compounds (mostly oxides and carbonyls, with only two halides), ωB97M-V is off by a mean of 0.20 eV (9.8%), which passes the limit of 12% that was set beforehand, as do its trends. It had no case like this one, so this counts as unchecked.", "On 14 measured vertical detachment energies (two thirds of them of metal halides' closed-shell anions), ωB97M-V is off by a mean of 0.13 eV (2.7%), but that is too few to judge. It gave no value for 1 more. Its mean signed error is -2.0%, and its largest is 0.22 eV. Its differences between related molecules are 17% off, and 5 of the 5 that are clearly not zero have the right sign. The other methods' mean errors are PBE0-D3(BJ) 11.1% on 14, r²SCAN-D4 15.0% on 14, B2GP-PLYP-D3(BJ) 5.4% on 14, CCSD(T) 1.2% on 14.", "On 16 measured thresholds of dissociative ionisation (of halomethanes, three hydrides and three carbonyls), ωB97M-V is off by a mean of 0.25 eV (2.1%), which passes the limit of 3% that was set beforehand, as do its trends. It had no case like this one, so this counts as unchecked.", "Vertical affinities and the other thresholds have no check of their own."], "check_of_the_search": "120 of these molecules, of up to 25 atoms, were drawn at random and calculated again from other starts, with twice the search. Of 63 main-group ones, 59 kept their ionisation energies and adiabatic affinity within 0.05 eV (about 0.5% of an ionisation energy), and in 1 a value changed by over 0.2 eV or only one search found the ion. Of 57 with a transition metal, 54 kept their ionisation energies and adiabatic affinity within 0.05 eV (about 0.5% of an ionisation energy), and in none a value changed by over 0.2 eV or only one search found the ion.", "check_in_a_second_code": "Psi4 1.11 repeated ωB97M-V's single points for 56 small molecules drawn at random, from its own first guess and with no search for the electronic state. Of 99 adiabatic ionisation energies and affinities, 88 agree within 0.02 eV (about 0.2% of an ionisation energy, or 1% of an affinity), and 9 differ by over 0.1 eV. In 8 of those Psi4's total energies are the higher, as they would be if it stopped in a higher state. The median difference is 0.3 meV. ", "doubts": ["ωB97X-D3(BJ)'s bonds from iodine to heavy atoms are often 1 to 2% shorter than PBE0-D3(BJ)'s, and probably too short and stiff. We estimate that this lowers every method's vertical affinity and detachment energy by about 0.05 eV for each iodine, and by up to 0.3 eV (10 to 17%) in SnI4.", "Some of these results are doubtful; see the notes after them."], "ionisation": {"vertical_ionisation_energy": {"eV": {"ωB97M-V": 9.24, "PBE0-D3(BJ)": 9.11, "r²SCAN-D4": 8.9, "B2GP-PLYP-D3(BJ)": 9.21, "CCSD(T)": 9.13}, "agreement": "They agree on its sign, and span 0.34 eV (4% of ωB97M-V's)."}, "adiabatic_ionisation_energy": {"eV": {"ωB97M-V": 8.93, "PBE0-D3(BJ)": 8.96, "r²SCAN-D4": 8.9, "B2GP-PLYP-D3(BJ)": 8.78, "CCSD(T)": 8.76}, "agreement": "They agree on its sign, and span 0.20 eV (2% of ωB97M-V's).", "of_which_eV": {"zero-point": 0.01, "spin–orbit": 0.01}}, "the_ion's_relaxation_from_the_neutral's_structure_in_ωB97M-V_eV": -0.33, "the_orbital_that_is_emptied_in_ωB97M-V": {"percent_on": {"I 5p": 74, "Ru 4d": 20, "O 2p": 6}, "rms_radius_Å": 1.8, "without_that_electron_it_is_a": "triplet"}}, "attachment": {"vertical_electron_affinity": {"eV": {"ωB97M-V": 2.25, "PBE0-D3(BJ)": 2.04, "r²SCAN-D4": 1.99, "B2GP-PLYP-D3(BJ)": 2.06, "CCSD(T)": 2.19}, "agreement": "They agree on its sign, and span 0.26 eV (12% of ωB97M-V's).", "of_which_eV": {"spin–orbit": -0.02}}, "adiabatic_electron_affinity": {"eV": {"ωB97M-V": 2.66, "PBE0-D3(BJ)": 2.55, "r²SCAN-D4": 2.44, "B2GP-PLYP-D3(BJ)": 2.45, "CCSD(T)": 2.59}, "agreement": "They agree on its sign, and span 0.22 eV (8% of ωB97M-V's).", "of_which_eV": {"zero-point": 0.01, "spin–orbit": -0.02}}, "anion's_vertical_detachment_energy": {"eV": {"ωB97M-V": 3.09, "PBE0-D3(BJ)": 3.01, "r²SCAN-D4": 2.84, "B2GP-PLYP-D3(BJ)": 3.66, "CCSD(T)": 3.1}, "agreement": "They agree on its sign, and span 0.82 eV (27% of ωB97M-V's).", "of_which_eV": {"spin–orbit": -0.25}}, "the_ion's_relaxation_from_the_neutral's_structure_in_ωB97M-V_eV": -0.39, "the_extra_electron's_orbital_in_the_relaxed_anion_in_ωB97M-V": {"percent_on": {"Ru 4d": 39, "Ru 5s": 35, "O 2p": 22}, "rms_radius_Å": 1.6, "without_that_electron_it_is_a": "quartet"}}, "breaking": {"a_threshold_is": "The least energy that an electron has to bring, for two parts at rest in their lowest forms. An ion can appear later than that, since no barrier or rate of breaking is calculated, and attachment happens only at the molecule's resonances, which aren't calculated either. A negative threshold means that the step gives out energy. To break a bond into neutrals or an ion pair, an electron usually has to excite the molecule first, which can take several eV more than the energy given. Only the breaks that are listed were calculated, and another, such as one within a ligand or the loss of H2 or HX, may need less.", "breaks": [{"parts": [{"species": "RuI", "name": "ruthenium monoiodide", "spins": {"RuI": "quartet", "RuI⁺": "quintet", "RuI⁻": "quintet"}, "in_ωB97M-V_eV": {"adiabatic ionisation energy": 7.99, "adiabatic electron affinity": 1.45}}, {"species": "O", "name": "oxygen atom", "spins": {"O": "triplet", "O⁺": "quartet", "O⁻": "doublet"}, "in_ωB97M-V_eV": {"adiabatic ionisation energy": 13.79, "adiabatic electron affinity": 1.47}}], "thresholds": [{"bond dissociation energy at 0 K": "RuOI → RuI + O", "eV": {"ωB97M-V": 4.39, "PBE0-D3(BJ)": 4.64, "r²SCAN-D4": 5.21, "B2GP-PLYP-D3(BJ)": 4.91, "CCSD(T)": 4.79}, "agreement": "They agree on its sign, and span 0.82 eV (19% of ωB97M-V's).", "of_which_eV": {"zero-point": -0.08, "spin–orbit": 0.0}}, {"dissociative ionisation": "e⁻ + RuOI → RuI⁺ + O + 2 e⁻", "eV": {"ωB97M-V": 12.39, "PBE0-D3(BJ)": 12.38, "r²SCAN-D4": 12.87, "B2GP-PLYP-D3(BJ)": 12.7, "CCSD(T)": 12.56}, "agreement": "They agree on its sign, and span 0.49 eV (4% of ωB97M-V's).", "of_which_eV": {"zero-point": -0.07, "spin–orbit": 0.0}, "dissociation_energy_of_RuOI⁺_into_these_in_ωB97M-V_eV": 3.46}, {"dissociative ionisation": "e⁻ + RuOI → RuI + O⁺ + 2 e⁻", "eV": {"ωB97M-V": 18.18, "PBE0-D3(BJ)": 18.47, "r²SCAN-D4": 18.9, "B2GP-PLYP-D3(BJ)": 18.56, "CCSD(T)": 18.29}, "agreement": "They agree on its sign, and span 0.72 eV (4% of ωB97M-V's).", "of_which_eV": {"zero-point": -0.08, "spin–orbit": 0.0}, "dissociation_energy_of_RuOI⁺_into_these_in_ωB97M-V_eV": 9.26}, {"dissociative attachment": "e⁻ + RuOI → RuI⁻ + O", "eV": {"ωB97M-V": 2.94, "PBE0-D3(BJ)": 3.09, "r²SCAN-D4": 3.55, "B2GP-PLYP-D3(BJ)": 3.36, "CCSD(T)": 3.11}, "agreement": "They agree on its sign, and span 0.61 eV (21% of ωB97M-V's).", "of_which_eV": {"zero-point": -0.08, "spin–orbit": 0.01}, "dissociation_energy_of_RuOI⁻_into_these_in_ωB97M-V_eV": 5.59}, {"dissociative attachment": "e⁻ + RuOI → RuI + O⁻", "eV": {"ωB97M-V": 2.92, "PBE0-D3(BJ)": 3.28, "r²SCAN-D4": 3.72, "B2GP-PLYP-D3(BJ)": 3.54, "CCSD(T)": 3.39}, "agreement": "They agree on its sign, and span 0.80 eV (27% of ωB97M-V's).", "of_which_eV": {"zero-point": -0.08, "spin–orbit": 0.0}, "dissociation_energy_of_RuOI⁻_into_these_in_ωB97M-V_eV": 5.58}, {"ion pair": "e⁻ + RuOI → RuI⁺ + O⁻ + e⁻", "eV": {"ωB97M-V": 10.92, "PBE0-D3(BJ)": 11.02, "r²SCAN-D4": 11.38, "B2GP-PLYP-D3(BJ)": 11.32, "CCSD(T)": 11.16}, "agreement": "They agree on its sign, and span 0.46 eV (4% of ωB97M-V's).", "of_which_eV": {"zero-point": -0.07, "spin–orbit": 0.0}}]}, {"parts": [{"species": "RuO", "name": "ruthenium monoxide", "spins": {"RuO": "quintet", "RuO⁺": "doublet", "RuO⁻": "quartet"}, "in_ωB97M-V_eV": {"adiabatic ionisation energy": 8.33, "adiabatic electron affinity": 1.32}}, {"species": "I", "name": "iodine atom", "spins": {"I": "doublet", "I⁺": "triplet", "I⁻": "singlet"}, "in_ωB97M-V_eV": {"adiabatic ionisation energy": 10.32, "adiabatic electron affinity": 2.92}}], "thresholds": [{"bond dissociation energy at 0 K": "RuOI → RuO + I", "eV": {"ωB97M-V": 2.46, "PBE0-D3(BJ)": 2.55, "r²SCAN-D4": 2.62, "B2GP-PLYP-D3(BJ)": 2.58, "CCSD(T)": 2.51}, "agreement": "They agree on its sign, and span 0.16 eV (7% of ωB97M-V's).", "of_which_eV": {"zero-point": -0.03, "spin–orbit": -0.27}}, {"dissociative ionisation": "e⁻ + RuOI → RuO⁺ + I + 2 e⁻", "eV": {"ωB97M-V": 10.79, "PBE0-D3(BJ)": 11.36, "r²SCAN-D4": 11.76, "B2GP-PLYP-D3(BJ)": 11.02, "CCSD(T)": 11.04}, "agreement": "They agree on its sign, and span 0.97 eV (9% of ωB97M-V's).", "of_which_eV": {"zero-point": -0.02, "spin–orbit": -0.35}, "dissociation_energy_of_RuOI⁺_into_these_in_ωB97M-V_eV": 1.87}, {"dissociative ionisation": "e⁻ + RuOI → RuO + I⁺ + 2 e⁻", "eV": {"ωB97M-V": 12.78, "PBE0-D3(BJ)": 12.91, "r²SCAN-D4": 13.0, "B2GP-PLYP-D3(BJ)": 12.84, "CCSD(T)": 12.76}, "agreement": "They agree on its sign, and span 0.24 eV (2% of ωB97M-V's).", "of_which_eV": {"zero-point": -0.03, "spin–orbit": -0.48}, "dissociation_energy_of_RuOI⁺_into_these_in_ωB97M-V_eV": 3.86}, {"dissociative attachment": "e⁻ + RuOI → RuO⁻ + I", "eV": {"ωB97M-V": 1.14, "PBE0-D3(BJ)": 1.37, "r²SCAN-D4": 1.36, "B2GP-PLYP-D3(BJ)": 1.4, "CCSD(T)": 1.06}, "agreement": "They agree on its sign, and span 0.34 eV (30% of ωB97M-V's).", "of_which_eV": {"zero-point": -0.03, "spin–orbit": -0.28}, "dissociation_energy_of_RuOI⁻_into_these_in_ωB97M-V_eV": 3.8}, {"dissociative attachment": "e⁻ + RuOI → RuO + I⁻", "eV": {"ωB97M-V": -0.47, "PBE0-D3(BJ)": -0.42, "r²SCAN-D4": -0.38, "B2GP-PLYP-D3(BJ)": -0.34, "CCSD(T)": -0.43}, "agreement": "They agree on its sign, and span 0.13 eV (28% of ωB97M-V's).", "of_which_eV": {"zero-point": -0.03, "spin–orbit": 0.03}, "dissociation_energy_of_RuOI⁻_into_these_in_ωB97M-V_eV": 2.19}, {"ion pair": "e⁻ + RuOI → RuO⁺ + I⁻ + e⁻", "eV": {"ωB97M-V": 7.87, "PBE0-D3(BJ)": 8.39, "r²SCAN-D4": 8.75, "B2GP-PLYP-D3(BJ)": 8.1, "CCSD(T)": 8.1}, "agreement": "They agree on its sign, and span 0.88 eV (11% of ωB97M-V's).", "of_which_eV": {"zero-point": -0.02, "spin–orbit": -0.04}}]}], "notes": ["In ωB97M-V the lowest dissociative ionisation here is e⁻ + RuOI → RuO⁺ + I + 2 e⁻, at 10.79 eV. It's the lowest in the other methods too.", "In ωB97M-V the lowest dissociative attachment here is e⁻ + RuOI → RuO + I⁻, at -0.47 eV. It's the lowest in the other methods too."]}, "structures": [{"species": "RuOI", "spin": "quartet", "⟨S²⟩_in_ωB97M-V": 3.76, "spins_relaxed": ["doublet", "quartet", "sextet"], "electronic_energies_of_other_low_spins_over_this_one_eV": {"doublet": {"ωB97M-V": 0.05, "PBE0-D3(BJ)": 0.19, "r²SCAN-D4": 0.24, "B2GP-PLYP-D3(BJ)": 0.1, "note": "This is a mixture of spins (⟨S²⟩ is 0.91 in ωB97M-V), so the pure doublet's gap may differ much."}}, "starts_relaxed": {"by the learned potential": 30, "by DFT": 15}, "in_ωB97X-D3(BJ)": {"parts": [{"part": "Ru", "count": 1, "Hirshfeld_charge_e": 0.51, "Hirshfeld_spin": 2.36}, {"part": "O", "count": 1, "distances_Å": {"Ru–O": 1.664}, "Hirshfeld_charge_e": -0.31, "Hirshfeld_spin": 0.55}, {"part": "I", "count": 1, "distances_Å": {"Ru–I": 2.525}, "Hirshfeld_charge_e": -0.2, "Hirshfeld_spin": 0.08}], "angles_degrees": {"I–Ru–O": [120]}, "zero_point_energy_eV": 0.086, "harmonic_wavenumbers_cm⁻¹": "128 251 1016", "atoms_Å": "Ru 0.000 0.000 0.000; O -0.705 0.050 1.506; I 0.966 -2.163 -0.873"}}, {"species": "RuOI⁺", "spin": "singlet", "⟨S²⟩_in_ωB97M-V": 0.18, "spins_relaxed": ["singlet", "triplet", "quintet"], "electronic_energies_of_other_low_spins_over_this_one_eV": {"quintet": {"ωB97M-V": 0.22, "PBE0-D3(BJ)": 0.0, "r²SCAN-D4": -0.09, "B2GP-PLYP-D3(BJ)": 0.16}, "triplet": {"ωB97M-V": 0.31, "PBE0-D3(BJ)": 0.14, "r²SCAN-D4": 0.01, "B2GP-PLYP-D3(BJ)": 0.43, "note": "This is a mixture of spins (⟨S²⟩ is 2.76 in ωB97M-V), so the pure triplet's gap may differ much."}}, "starts_relaxed": {"by the learned potential": 60, "by DFT": 24}, "in_ωB97X-D3(BJ)": {"parts": [{"part": "Ru", "count": 1, "Hirshfeld_charge_e": 0.84, "Hirshfeld_spin": 0.17}, {"part": "O", "count": 1, "distances_Å": {"Ru–O": 1.576}, "Hirshfeld_charge_e": -0.07, "Hirshfeld_spin": 0.12}, {"part": "I", "count": 1, "distances_Å": {"Ru–I": 2.445}, "Hirshfeld_charge_e": 0.23, "Hirshfeld_spin": -0.29}], "angles_degrees": {"I–Ru–O": [131]}, "zero_point_energy_eV": 0.092, "harmonic_wavenumbers_cm⁻¹": "106 287 1092", "atoms_Å": "Ru 0.000 0.000 0.000; O -0.121 1.167 1.053; I -1.697 -1.175 -1.311"}}, {"species": "RuOI⁻", "spin": "quintet", "⟨S²⟩_in_ωB97M-V": 6.01, "spins_relaxed": ["singlet", "triplet", "quintet", "septet"], "electronic_energies_of_other_low_spins_over_this_one_eV": {"triplet": {"ωB97M-V": 0.28, "PBE0-D3(BJ)": 0.44, "r²SCAN-D4": 0.42, "B2GP-PLYP-D3(BJ)": 0.35}, "singlet": {"ωB97M-V": 0.44, "PBE0-D3(BJ)": 0.61, "r²SCAN-D4": 0.56, "B2GP-PLYP-D3(BJ)": 0.51, "note": "This is a mixture of spins (⟨S²⟩ is 0.81 in ωB97M-V), so the pure singlet's gap may differ much."}}, "starts_relaxed": {"by the learned potential": 64, "by DFT": 25}, "in_ωB97X-D3(BJ)": {"parts": [{"part": "Ru", "count": 1, "Hirshfeld_charge_e": 0.11, "Hirshfeld_spin": 3.19}, {"part": "O", "count": 1, "distances_Å": {"Ru–O": 1.753}, "Hirshfeld_charge_e": -0.56, "Hirshfeld_spin": 0.67}, {"part": "I", "count": 1, "distances_Å": {"Ru–I": 2.709}, "Hirshfeld_charge_e": -0.55, "Hirshfeld_spin": 0.14}], "angles_degrees": {"I–Ru–O": [180]}, "zero_point_energy_eV": 0.075, "harmonic_wavenumbers_cm⁻¹": "90 91 176 851", "atoms_Å": "Ru 0.000 0.000 0.000; O -0.786 1.087 1.128; I 1.226 -1.674 -1.741"}}], "notes_on_the_results": {"doubts": ["ωB97M-V is 0.47 eV from CCSD(T) for e⁻ + RuOI → RuI + O⁻ (and over 0.35 eV for 1 more threshold), so the main value is unsure.", "CCSD(T) is unsure, since its triples move it by 0.74 eV for e⁻ + RuOI → RuI + O⁺ + 2 e⁻ (and over 0.6 eV for 3 more thresholds).", "The spin–orbit shift, which is only rough for a transition metal's ions, is 0.48 eV for e⁻ + RuOI → RuO + I⁺ + 2 e⁻ (and over 0.3 eV for 1 more threshold).", "The doublet of RuOI lies too close to its quartet to be sure of its spin.", "The methods disagree on the spin of RuOI⁺: the quintet is lower in r²SCAN-D4, by up to 0.09 eV. The relaxed RuOI⁺ is taken as the singlet in every method.", "In ωB97M-V, RuOI⁺ is a mixture of spins (⟨S²⟩ is 0.18, against 0.00 for a pure singlet), and no energy is corrected for that.", "The methods disagree on the spin of RuO⁺: the quartet is lower in PBE0-D3(BJ) and r²SCAN-D4, by up to 0.39 eV. The relaxed RuO⁺ is taken as the doublet in every method.", "In the reference determinant of CCSD(T), RuO⁺ is a mixture of spins (⟨S²⟩ is 1.04, against 0.75 for a pure doublet), which makes CCSD(T) less sure.", "In the reference determinant of B2GP-PLYP-D3(BJ), RuO⁻ is a mixture of spins (⟨S²⟩ is 4.10, against 3.75 for a pure quartet), which makes B2GP-PLYP-D3(BJ) less sure.", "In ωB97M-V, RuOI⁺ at the neutral's structure is a mixture of spins (⟨S²⟩ is 2.77, against 2.00 for a pure triplet), and no energy is corrected for that.", "The run of RuOI⁺ at the neutral's structure with spin–orbit coupling didn't converge in its own spin, so its values lack that shift.", "In the reference determinant of B2GP-PLYP-D3(BJ), RuOI at the anion's structure is a mixture of spins (⟨S²⟩ is 4.43, against 3.75 for a pure quartet), which makes B2GP-PLYP-D3(BJ) less sure.", "In PBE0-D3(BJ), r²SCAN-D4 and B2GP-PLYP-D3(BJ), RuOI at the anion's structure slid away from the electronic state that it started in."]}, "run_times": ["search over shapes, conformers and spins, with the learned potential OrbMol-v2 (3 atoms): 11 s on 4 vCPUs (AMD EPYC).", "ωB97X-D3(BJ) relaxations of a neutral species, with its vibrations, and its single points in four functionals and with spin–orbit coupling, and its ions at that structure, its Hartree–Fock orbitals and its dipole in small fields, in PySCF, 5 runs (1 to 3 atoms): 36 to 1,225 s each on 4 vCPUs (AMD EPYC, Intel Xeon).", "CCSD(T) in a quadruple-zeta basis, in PySCF, 12 runs (2 to 3 atoms): 57 to 531 s each on 8 vCPUs (AMD EPYC, Intel Xeon).", "search over the ions' shapes, conformers and spins, with the learned potential OrbMol-v2 (3 atoms): 26 s on 4 vCPUs (AMD EPYC).", "ωB97X-D3(BJ) relaxations of a cation, with its vibrations, and its single points in four functionals and with spin–orbit coupling, in PySCF, 5 runs (1 to 3 atoms): 7 to 848 s each on 4 vCPUs (AMD EPYC, Intel Xeon).", "ωB97X-D3(BJ) relaxations of an anion, with its vibrations, and its single points in four functionals and with spin–orbit coupling, in PySCF, 5 runs (1 to 3 atoms): 10 to 1,251 s each on 4 vCPUs (AMD EPYC, Intel Xeon).", "CCSD(T) in a quadruple-zeta basis, in PySCF, 6 runs (1 atoms): 5 to 45 s each on 4 vCPUs (AMD EPYC)."]}